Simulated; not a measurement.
{"material": "amorphous La₀.₈Dy₀.₂O₁.₅ on 4H-SiC", "family": "amorphous insulators on GaN and silicon carbide", "design": {"channel": "4H-SiC", "host": "La", "guest": "Dy", "share": 0.2, "nitrogen": 0}, "what": "one periodic stack of partly crystallised La₀.₈Dy₀.₂O₁.₅ and 4H-SiC(0001), with two interfaces", "formula": "Dy7La27C120H24O63Si120", "method": "Quenched from the melt with the learned potential PET-MAD, and partly relaxed in r²SCAN (our DFT code) with the channel's inner planes held. The barriers use this stack's line-up, HSE06 edges for the channel, and dielectric-dependent PBE0 edges for the vibrating glass. The channel is two mirrored halves, whose backs are capped with hydrogen and face each other across a gap.", "check_against_measurements": {"summary": "Barriers for holes were compared with 18 photoemission values from three groups, mostly of simple oxides on GaN. A change of insulator within one group's values was 0.63 eV off, against 1.03 eV for predicting no change, but among the metal oxides alone it was hardly better than predicting no change. Barriers for electrons failed the same check (1.6 eV off, no better than no change), and oxynitrides, the interface's own dipole and the other properties are unchecked.", "properties": {"barrier for holes": {"bar": "missed, with an error in a change of 0.63 eV, where 0.5 was allowed and predicting no change gives 1.03", "least_change_taken_as_resolved": "0.65 eV"}}, "failed": {"barrier for electrons": "an error in a change of 1.63 eV, against a bar of 0.50 and 1.60 for predicting no change"}}, "known_limit": "Against 12 measured cases on GaN and SiC, ten of this method's conduction edges were within about 0.8 eV, as often high as low. MgO's was about 3 eV too low, and that of an oxide of Al and Ti 1.5 eV too high. So a change in the barrier for electrons between insulators was no better than predicting none. Where our DFT code holds a lanthanide's 4f shell in the core, it uses pslibrary's PAW files with an added f projector. That projector was set by agreement with VASP, so a repeat in VASP isn't wholly independent.", "caveats": ["The learned potential treated Dy as Y. DFT has Dy with its 4f shell in the core, so the edges leave out any 4f levels.", "By our own rule, a cell is partly crystallised if its cations' strongest Bragg peak is over half a perfect crystal's. Glassy ones have 0.15 to 0.4 of it, and some lie between.", "The hybrid's gaps of these glasses can miss those of real films by about 2 eV either way. Silica's is 9.9 eV against a measured 8.9 (Afanas'ev and Stesmans, 2000), and MgO's barriers on GaN are 2.3 eV for holes and 0.1 for electrons, against a measured 1.2 and 2.8 (Supardan and colleagues, 2019)."], "caution": "Some of these results are doubtful; see the notes after them.", "quench_ps": 13.8, "partly_crystallised": true, "strongest_bragg_peak_of_the_cations": 0.647, "barriers_ev": {"electrons": -0.279, "holes": 2.133}, "r2scan_gap_at_one_k_point_ev": 1.239, "largest_force_left_ev_angstrom": 0.18, "structure_from_learned_potential": {"lattice_angstrom": [[9.228, 5.328, 0.0], [-9.228, 5.328, 0.0], [0.0, 0.0, 45.791]], "sites_fractional": [["Si", 0.0011, 0.5044, 0.5998], ["Si", 0.1667, 0.8363, 0.5994], ["Si", 0.0009, 0.0059, 0.5983], ["Si", 0.1652, 0.3331, 0.5988], ["Si", 0.3347, 0.6651, 0.6], ["Si", 0.3322, 0.1689, 0.5989], ["Si", 0.5036, 0.5029, 0.5992], ["Si", 0.6688, 0.8345, 0.5979], ["Si", 0.5011, 0.9984, 0.6009], ["Si", 0.6674, 0.3344, 0.5997], ["Si", 0.8369, 0.6732, 0.5984], ["Si", 0.8325, 0.1663, 0.5942], ["C", 0.1684, 0.6686, 0.5856], ["C", 0.3358, 0.0018, 0.5858], ["C", 0.1674, 0.1694, 0.5842], ["C", 0.334, 0.4997, 0.5852], ["C", 0.4997, 0.8333, 0.5854], ["C", 0.5017, 0.3348, 0.5852], ["C", 0.6682, 0.6681, 0.5842], ["C", 0.8336, 0.001, 0.5833], ["C", 0.6642, 0.1665, 0.585], ["C", 0.8339, 0.502, 0.5855], ["C", 0.0025, 0.8385, 0.5845], ["C", 0.0001, 0.3366, 0.5846], ["Si", 0.167, 0.667, 0.5442], ["Si", 0.3338, 0.0001, 0.5443], ["Si", 0.1671, 0.1672, 0.5435], ["Si", 0.3336, 0.5, 0.544], ["Si", 0.4992, 0.8331, 0.5441], ["Si", 0.5003, 0.3337, 0.544], ["Si", 0.6666, 0.6665, 0.5435], ["Si", 0.8334, 1.0, 0.5428], ["Si", 0.6657, 0.1663, 0.5435], ["Si", 0.8334, 0.5004, 0.5441], ["Si", 0.0006, 0.8343, 0.5437], ["Si", 0.0, 0.334, 0.5433], ["C", 0.1667, 0.5, 0.5299], ["C", 0.3333, 0.8333, 0.5299], ["C", 0.1667, 1.0, 0.5299], ["C", 0.3333, 0.3333, 0.5299], ["C", 0.5, 0.6667, 0.5299], ["C", 0.5, 0.1667, 0.5299], ["C", 0.6667, 0.5, 0.5299], ["C", 0.8333, 0.8333, 0.5299], ["C", 0.6667, 1.0, 0.5299], ["C", 0.8333, 0.3333, 0.5299], ["C", 0.0, 0.6667, 0.5299], ["C", 0.0, 0.1667, 0.5299], ["Si", 0.1667, 0.5, 0.4885], ["Si", 0.3333, 0.8333, 0.4885], ["Si", 0.1667, 1.0, 0.4885], ["Si", 0.3333, 0.3333, 0.4885], ["Si", 0.5, 0.6667, 0.4885], ["Si", 0.5, 0.1667, 0.4885], ["Si", 0.6667, 0.5, 0.4885], ["Si", 0.8333, 0.8333, 0.4885], ["Si", 0.6667, 1.0, 0.4885], ["Si", 0.8333, 0.3333, 0.4885], ["Si", 0.0, 0.6667, 0.4885], ["Si", 0.0, 0.1667, 0.4885], ["C", 0.1667, 0.6667, 0.4747], ["C", 0.3333, 0.0, 0.4747], ["C", 0.1667, 0.1667, 0.4747], ["C", 0.3333, 0.5, 0.4747], ["C", 0.5, 0.8333, 0.4747], ["C", 0.5, 0.3333, 0.4747], ["C", 0.6667, 0.6667, 0.4747], ["C", 0.8333, 0.0, 0.4747], ["C", 0.6667, 0.1667, 0.4747], ["C", 0.8333, 0.5, 0.4747], ["C", 0.0, 0.8333, 0.4747], ["C", 0.0, 0.3333, 0.4747], ["Si", 0.1667, 0.6667, 0.4335], ["Si", 0.3333, 0.0, 0.4335], ["Si", 0.1667, 0.1667, 0.4335], ["Si", 0.3333, 0.5, 0.4335], ["Si", 0.5, 0.8333, 0.4335], ["Si", 0.5, 0.3333, 0.4335], ["Si", 0.6667, 0.6667, 0.4335], ["Si", 0.8333, 0.0, 0.4335], ["Si", 0.6667, 0.1667, 0.4335], ["Si", 0.8333, 0.5, 0.4335], ["Si", 0.0, 0.8333, 0.4335], ["Si", 0.0, 0.3333, 0.4335], ["C", 1.0, 0.5, 0.4199], ["C", 0.1667, 0.8333, 0.4199], ["C", 0.0, 0.0, 0.4199], ["C", 0.1667, 0.3333, 0.4199], ["C", 0.3333, 0.6667, 0.4199], ["C", 0.3333, 0.1667, 0.4199], ["C", 0.5, 0.5, 0.4199], ["C", 0.6667, 0.8333, 0.4199], ["C", 0.5, 1.0, 0.4199], ["C", 0.6667, 0.3333, 0.4199], ["C", 0.8333, 0.6667, 0.4199], ["C", 0.8333, 0.1667, 0.4199], ["Si", 1.0, 0.5, 0.3785], ["Si", 0.1667, 0.8333, 0.3785], ["Si", 0.0, 0.0, 0.3785], ["Si", 0.1667, 0.3333, 0.3785], ["Si", 0.3333, 0.6667, 0.3785], ["Si", 0.3333, 0.1667, 0.3785], ["Si", 0.5, 0.5, 0.3785], ["Si", 0.6667, 0.8333, 0.3785], ["Si", 0.5, 1.0, 0.3785], ["Si", 0.6667, 0.3333, 0.3785], ["Si", 0.8333, 0.6667, 0.3785], ["Si", 0.8333, 0.1667, 0.3785], ["C", 0.1667, 0.6667, 0.3647], ["C", 0.3333, 0.0, 0.3647], ["C", 0.1667, 0.1667, 0.3647], ["C", 0.3333, 0.5, 0.3647], ["C", 0.5, 0.8333, 0.3647], ["C", 0.5, 0.3333, 0.3647], ["C", 0.6667, 0.6667, 0.3647], ["C", 0.8333, 0.0, 0.3647], ["C", 0.6667, 0.1667, 0.3647], ["C", 0.8333, 0.5, 0.3647], ["C", 0.0, 0.8333, 0.3647], ["C", 0.0, 0.3333, 0.3647], ["H", 0.1667, 0.6667, 0.3414], ["H", 0.3333, 0.0, 0.3414], ["H", 0.1667, 0.1667, 0.3414], ["H", 0.3333, 0.5, 0.3414], ["H", 0.5, 0.8333, 0.3414], ["H", 0.5, 0.3333, 0.3414], ["H", 0.6667, 0.6667, 0.3414], ["H", 0.8333, 0.0, 0.3414], ["H", 0.6667, 0.1667, 0.3414], ["H", 0.8333, 0.5, 0.3414], ["H", 0.0, 0.8333, 0.3414], ["H", 0.0, 0.3333, 0.3414], ["Si", 0.0028, 0.5044, 0.9993], ["Si", 0.1697, 0.8343, 0.998], ["Si", 0.9986, 0.0028, 0.0014], ["Si", 0.158, 0.331, 0.0011], ["Si", 0.3348, 0.6626, 0.9994], ["Si", 0.3285, 0.1677, 0.9991], ["Si", 0.4984, 0.497, 0.9993], ["Si", 0.6672, 0.8269, 0.0006], ["Si", 0.5016, 0.9947, 0.0002], ["Si", 0.6693, 0.3337, 0.9982], ["Si", 0.839, 0.6713, 0.9994], ["Si", 0.8302, 0.1615, 0.9992], ["C", 0.1696, 0.6687, 0.013], ["C", 0.3345, 0.0011, 0.0121], ["C", 0.1658, 0.168, 0.0145], ["C", 0.3318, 0.4962, 0.0136], ["C", 0.5001, 0.8291, 0.014], ["C", 0.5004, 0.3311, 0.0124], ["C", 0.6673, 0.6615, 0.0137], ["C", 0.8306, 0.9979, 0.0144], ["C", 0.6657, 0.1659, 0.0128], ["C", 0.8341, 0.5011, 0.0127], ["C", 0.0043, 0.836, 0.0133], ["C", 0.9934, 0.3329, 0.0138], ["Si", 0.1672, 0.6673, 0.0545], ["Si", 0.3332, 0.0001, 0.0543], ["Si", 0.1669, 0.1671, 0.0553], ["Si", 0.3333, 0.4996, 0.0548], ["Si", 0.4998, 0.8325, 0.055], ["Si", 0.5002, 0.3329, 0.0544], ["Si", 0.6668, 0.6654, 0.0549], ["Si", 0.8327, 0.9999, 0.0552], ["Si", 0.6667, 0.1669, 0.0545], ["Si", 0.8332, 0.4999, 0.0544], ["Si", 0.001, 0.8335, 0.0547], ["Si", 0.9984, 0.3333, 0.0549], ["C", 0.1667, 0.5, 0.0686], ["C", 0.3333, 0.8333, 0.0686], ["C", 0.1667, 1.0, 0.0686], ["C", 0.3333, 0.3333, 0.0686], ["C", 0.5, 0.6667, 0.0686], ["C", 0.5, 0.1667, 0.0686], ["C", 0.6667, 0.5, 0.0686], ["C", 0.8333, 0.8333, 0.0686], ["C", 0.6667, 1.0, 0.0686], ["C", 0.8333, 0.3333, 0.0686], ["C", 0.0, 0.6667, 0.0686], ["C", 0.0, 0.1667, 0.0686], ["Si", 0.1667, 0.5, 0.11], ["Si", 0.3333, 0.8333, 0.11], ["Si", 0.1667, 1.0, 0.11], ["Si", 0.3333, 0.3333, 0.11], ["Si", 0.5, 0.6667, 0.11], ["Si", 0.5, 0.1667, 0.11], ["Si", 0.6667, 0.5, 0.11], ["Si", 0.8333, 0.8333, 0.11], ["Si", 0.6667, 1.0, 0.11], ["Si", 0.8333, 0.3333, 0.11], ["Si", 0.0, 0.6667, 0.11], ["Si", 0.0, 0.1667, 0.11], ["C", 0.1667, 0.6667, 0.1237], ["C", 0.3333, 0.0, 0.1237], ["C", 0.1667, 0.1667, 0.1237], ["C", 0.3333, 0.5, 0.1237], ["C", 0.5, 0.8333, 0.1237], ["C", 0.5, 0.3333, 0.1237], ["C", 0.6667, 0.6667, 0.1237], ["C", 0.8333, 0.0, 0.1237], ["C", 0.6667, 0.1667, 0.1237], ["C", 0.8333, 0.5, 0.1237], ["C", 0.0, 0.8333, 0.1237], ["C", 0.0, 0.3333, 0.1237], ["Si", 0.1667, 0.6667, 0.165], ["Si", 0.3333, 0.0, 0.165], ["Si", 0.1667, 0.1667, 0.165], ["Si", 0.3333, 0.5, 0.165], ["Si", 0.5, 0.8333, 0.165], ["Si", 0.5, 0.3333, 0.165], ["Si", 0.6667, 0.6667, 0.165], ["Si", 0.8333, 0.0, 0.165], ["Si", 0.6667, 0.1667, 0.165], ["Si", 0.8333, 0.5, 0.165], ["Si", 0.0, 0.8333, 0.165], ["Si", 0.0, 0.3333, 0.165], ["C", 1.0, 0.5, 0.1786], ["C", 0.1667, 0.8333, 0.1786], ["C", 0.0, 0.0, 0.1786], ["C", 0.1667, 0.3333, 0.1786], ["C", 0.3333, 0.6667, 0.1786], ["C", 0.3333, 0.1667, 0.1786], ["C", 0.5, 0.5, 0.1786], ["C", 0.6667, 0.8333, 0.1786], ["C", 0.5, 1.0, 0.1786], ["C", 0.6667, 0.3333, 0.1786], ["C", 0.8333, 0.6667, 0.1786], ["C", 0.8333, 0.1667, 0.1786], ["Si", 1.0, 0.5, 0.2199], ["Si", 0.1667, 0.8333, 0.2199], ["Si", 0.0, 0.0, 0.2199], ["Si", 0.1667, 0.3333, 0.2199], ["Si", 0.3333, 0.6667, 0.2199], ["Si", 0.3333, 0.1667, 0.2199], ["Si", 0.5, 0.5, 0.2199], ["Si", 0.6667, 0.8333, 0.2199], ["Si", 0.5, 1.0, 0.2199], ["Si", 0.6667, 0.3333, 0.2199], ["Si", 0.8333, 0.6667, 0.2199], ["Si", 0.8333, 0.1667, 0.2199], ["C", 0.1667, 0.6667, 0.2337], ["C", 0.3333, 0.0, 0.2337], ["C", 0.1667, 0.1667, 0.2337], ["C", 0.3333, 0.5, 0.2337], ["C", 0.5, 0.8333, 0.2337], ["C", 0.5, 0.3333, 0.2337], ["C", 0.6667, 0.6667, 0.2337], ["C", 0.8333, 0.0, 0.2337], ["C", 0.6667, 0.1667, 0.2337], ["C", 0.8333, 0.5, 0.2337], ["C", 0.0, 0.8333, 0.2337], ["C", 0.0, 0.3333, 0.2337], ["H", 0.1667, 0.6667, 0.2571], ["H", 0.3333, 0.0, 0.2571], ["H", 0.1667, 0.1667, 0.2571], ["H", 0.3333, 0.5, 0.2571], ["H", 0.5, 0.8333, 0.2571], ["H", 0.5, 0.3333, 0.2571], ["H", 0.6667, 0.6667, 0.2571], ["H", 0.8333, 0.0, 0.2571], ["H", 0.6667, 0.1667, 0.2571], ["H", 0.8333, 0.5, 0.2571], ["H", 0.0, 0.8333, 0.2571], ["H", 0.0, 0.3333, 0.2571], ["La", 0.7968, 0.8283, 0.7388], ["La", 0.907, 0.2772, 0.6613], ["O", 0.9137, 0.2838, 0.8582], ["O", 0.1239, 0.2955, 0.8197], ["O", 0.6824, 0.8443, 0.6326], ["La", 0.9189, 0.317, 0.8031], ["O", 0.7398, 0.5441, 0.7439], ["O", 0.4546, 0.1183, 0.8441], ["O", 0.8626, 0.0494, 0.7719], ["La", 0.0382, 0.9201, 0.931], ["La", 0.2859, 0.1755, 0.8694], ["La", 0.2771, 0.3646, 0.9313], ["O", 0.5112, 0.312, 0.9003], ["O", 0.7487, 0.7594, 0.6905], ["O", 0.7551, 0.3311, 0.6976], ["La", 0.4512, 0.1429, 0.669], ["O", 0.6819, 0.1631, 0.7927], ["La", 0.6045, 0.8556, 0.6754], ["O", 0.443, 0.798, 0.9057], ["O", 0.7046, 0.6175, 0.8477], ["O", 0.8554, 0.6854, 0.9634], ["O", 0.0024, 0.5017, 0.6354], ["O", 0.7751, 0.8454, 0.9036], ["La", 0.0078, 0.8899, 0.6695], ["O", 0.273, 0.9822, 0.8985], ["La", 0.458, 0.1216, 0.9332], ["O", 0.0111, 0.5188, 0.9633], ["O", 0.2667, 0.9353, 0.6914], ["O", 0.0428, 0.9938, 0.7216], ["O", 0.2919, 0.4205, 0.7551], ["O", 0.4939, 0.4875, 0.9631], ["La", 0.7006, 0.303, 0.868], ["O", 0.9974, 0.0158, 0.9662], ["La", 0.3635, 0.674, 0.7426], ["O", 0.2444, 0.0963, 0.7807], ["Dy", 0.4579, 0.1296, 0.7951], ["O", 0.5165, 0.3672, 0.7938], ["O", 0.8325, 0.1009, 0.6993], ["O", 0.1562, 0.6819, 0.7328], ["La", 0.8837, 0.0537, 0.8731], ["O", 0.3877, 0.6546, 0.6935], ["La", 0.488, 0.3733, 0.7395], ["O", 0.3354, 0.6523, 0.9638], ["O", 0.8184, 0.1498, 0.9632], ["La", 0.6922, 0.1372, 0.7363], ["O", 0.1533, 0.6808, 0.8737], ["Dy", 0.2127, 0.6807, 0.9324], ["O", 0.1306, 0.3246, 0.9662], ["La", 0.3801, 0.8749, 0.8636], ["O", 0.162, 0.837, 0.6348], ["O", 0.1035, 0.1408, 0.9034], ["O", 0.8846, 0.5041, 0.8268], ["O", 0.5085, 0.9838, 0.9643], ["La", 0.7095, 0.5251, 0.6687], ["Dy", 0.8964, 0.3368, 0.9344], ["La", 0.0581, 0.2288, 0.7302], ["O", 0.572, 0.6731, 0.7807], ["O", 0.6682, 0.3267, 0.6354], ["O", 0.1189, 0.4544, 0.9125], ["O", 0.8447, 0.6852, 0.6335], ["La", 0.6074, 0.8998, 0.7976], ["Dy", 0.9187, 0.5176, 0.7263], ["O", 0.4029, 0.8995, 0.7819], ["O", 0.5936, 0.8788, 0.7331], ["O", 0.327, 0.1715, 0.6343], ["O", 0.5102, 0.5074, 0.6347], ["La", 0.2146, 0.9284, 0.7412], ["O", 0.9386, 0.8037, 0.7789], ["Dy", 0.3249, 0.4555, 0.6648], ["Dy", 0.6482, 0.938, 0.9343], ["O", 0.3649, 0.6476, 0.8375], ["La", 0.36, 0.4579, 0.8051], ["O", 0.1503, 0.3308, 0.634], ["O", 0.3312, 0.4253, 0.875], ["O", 0.1765, 0.8374, 0.9613], ["O", 0.4438, 0.3619, 0.6901], ["Dy", 0.1508, 0.4697, 0.8649], ["La", 0.5531, 0.6766, 0.871], ["O", 0.1084, 0.3861, 0.6917], ["O", 0.3158, 0.1717, 0.9629], ["La", 0.6856, 0.5376, 0.9323], ["La", 0.747, 0.5837, 0.797], ["O", 0.0265, 0.9533, 0.8511], ["O", 0.7044, 0.1496, 0.906], ["O", 0.4737, 0.1508, 0.7406], ["O", 0.6491, 0.9137, 0.8485], ["O", 0.678, 0.339, 0.9613], ["O", 0.9566, 0.6522, 0.6879], ["La", 0.0341, 0.0261, 0.8017], ["La", 0.9474, 0.6918, 0.8623], ["O", 0.8414, 0.5008, 0.8998], ["O", 0.995, 0.0195, 0.6331], ["O", 0.5121, 0.0026, 0.6367], ["O", 0.9295, 0.342, 0.7517], ["O", 0.6694, 0.8124, 0.9657], ["La", 0.1854, 0.6916, 0.6708], ["O", 0.3372, 0.6567, 0.6356]]}, "structure_after_r2scan": {"lattice_angstrom": [[9.228, 5.328, 0.0], [-9.228, 5.328, 0.0], [0.0, 0.0, 45.791]], "sites_fractional": [["Si", 0.0005, 0.5062, 0.5999], ["Si", 0.1668, 0.8367, 0.5992], ["Si", 0.0013, 0.007, 0.5981], ["Si", 0.1667, 0.3327, 0.5988], ["Si", 0.3347, 0.6651, 0.5997], ["Si", 0.332, 0.169, 0.599], ["Si", 0.5044, 0.5033, 0.599], ["Si", 0.6673, 0.8341, 0.5975], ["Si", 0.5005, 0.9974, 0.6008], ["Si", 0.6678, 0.3365, 0.5998], ["Si", 0.8366, 0.674, 0.5985], ["Si", 0.8324, 0.166, 0.5889], ["C", 0.1682, 0.6686, 0.5857], ["C", 0.3362, 0.0023, 0.586], ["C", 0.1676, 0.1696, 0.5842], ["C", 0.3342, 0.4995, 0.5853], ["C", 0.4993, 0.8333, 0.5853], ["C", 0.5016, 0.3347, 0.5853], ["C", 0.6683, 0.6688, 0.5843], ["C", 0.8332, 0.0004, 0.5829], ["C", 0.6649, 0.1671, 0.5854], ["C", 0.8339, 0.5029, 0.5855], ["C", 0.0023, 0.8392, 0.5847], ["C", 0.9999, 0.3364, 0.5852], ["Si", 0.1668, 0.6674, 0.5442], ["Si", 0.3336, 0.9998, 0.5444], ["Si", 0.1677, 0.1672, 0.5435], ["Si", 0.334, 0.4997, 0.544], ["Si", 0.4986, 0.8326, 0.544], ["Si", 0.5004, 0.3341, 0.5441], ["Si", 0.6664, 0.6664, 0.5436], ["Si", 0.8333, 0.999, 0.542], ["Si", 0.665, 0.1663, 0.5429], ["Si", 0.8333, 0.5011, 0.5441], ["Si", 0.0009, 0.8345, 0.5438], ["Si", 0.0007, 0.3346, 0.5427], ["C", 0.1667, 0.5, 0.5299], ["C", 0.3333, 0.8333, 0.5299], ["C", 0.1667, 1.0, 0.5299], ["C", 0.3333, 0.3333, 0.5299], ["C", 0.5, 0.6667, 0.5299], ["C", 0.5, 0.1667, 0.5299], ["C", 0.6667, 0.5, 0.5299], ["C", 0.8333, 0.8333, 0.5299], ["C", 0.6667, 1.0, 0.5299], ["C", 0.8333, 0.3333, 0.5299], ["C", 0.0, 0.6667, 0.5299], ["C", 0.0, 0.1667, 0.5299], ["Si", 0.1667, 0.5, 0.4885], ["Si", 0.3333, 0.8333, 0.4885], ["Si", 0.1667, 1.0, 0.4885], ["Si", 0.3333, 0.3333, 0.4885], ["Si", 0.5, 0.6667, 0.4885], ["Si", 0.5, 0.1667, 0.4885], ["Si", 0.6667, 0.5, 0.4885], ["Si", 0.8333, 0.8333, 0.4885], ["Si", 0.6667, 1.0, 0.4885], ["Si", 0.8333, 0.3333, 0.4885], ["Si", 0.0, 0.6667, 0.4885], ["Si", 0.0, 0.1667, 0.4885], ["C", 0.1667, 0.6667, 0.4747], ["C", 0.3333, 0.0, 0.4747], ["C", 0.1667, 0.1667, 0.4747], ["C", 0.3333, 0.5, 0.4747], ["C", 0.5, 0.8333, 0.4747], ["C", 0.5, 0.3333, 0.4747], ["C", 0.6667, 0.6667, 0.4747], ["C", 0.8333, 0.0, 0.4747], ["C", 0.6667, 0.1667, 0.4747], ["C", 0.8333, 0.5, 0.4747], ["C", 0.0, 0.8333, 0.4747], ["C", 0.0, 0.3333, 0.4747], ["Si", 0.1667, 0.6667, 0.4335], ["Si", 0.3333, 0.0, 0.4335], ["Si", 0.1667, 0.1667, 0.4335], ["Si", 0.3333, 0.5, 0.4335], ["Si", 0.5, 0.8333, 0.4335], ["Si", 0.5, 0.3333, 0.4335], ["Si", 0.6667, 0.6667, 0.4335], ["Si", 0.8333, 0.0, 0.4335], ["Si", 0.6667, 0.1667, 0.4335], ["Si", 0.8333, 0.5, 0.4335], ["Si", 0.0, 0.8333, 0.4335], ["Si", 0.0, 0.3333, 0.4335], ["C", 1.0, 0.5, 0.4199], ["C", 0.1667, 0.8333, 0.4199], ["C", 0.0, 0.0, 0.4199], ["C", 0.1667, 0.3333, 0.4199], ["C", 0.3333, 0.6667, 0.4199], ["C", 0.3333, 0.1667, 0.4199], ["C", 0.5, 0.5, 0.4199], ["C", 0.6667, 0.8333, 0.4199], ["C", 0.5, 1.0, 0.4199], ["C", 0.6667, 0.3333, 0.4199], ["C", 0.8333, 0.6667, 0.4199], ["C", 0.8333, 0.1667, 0.4199], ["Si", 1.0, 0.5, 0.3785], ["Si", 0.1667, 0.8333, 0.3785], ["Si", 0.0, 0.0, 0.3785], ["Si", 0.1667, 0.3333, 0.3785], ["Si", 0.3333, 0.6667, 0.3785], ["Si", 0.3333, 0.1667, 0.3785], ["Si", 0.5, 0.5, 0.3785], ["Si", 0.6667, 0.8333, 0.3785], ["Si", 0.5, 1.0, 0.3785], ["Si", 0.6667, 0.3333, 0.3785], ["Si", 0.8333, 0.6667, 0.3785], ["Si", 0.8333, 0.1667, 0.3785], ["C", 0.1667, 0.6667, 0.3647], ["C", 0.3333, 0.0, 0.3647], ["C", 0.1667, 0.1667, 0.3647], ["C", 0.3333, 0.5, 0.3647], ["C", 0.5, 0.8333, 0.3647], ["C", 0.5, 0.3333, 0.3647], ["C", 0.6667, 0.6667, 0.3647], ["C", 0.8333, 0.0, 0.3647], ["C", 0.6667, 0.1667, 0.3647], ["C", 0.8333, 0.5, 0.3647], ["C", 0.0, 0.8333, 0.3647], ["C", 0.0, 0.3333, 0.3647], ["H", 0.1667, 0.6667, 0.3414], ["H", 0.3333, 0.0, 0.3414], ["H", 0.1667, 0.1667, 0.3414], ["H", 0.3333, 0.5, 0.3414], ["H", 0.5, 0.8333, 0.3414], ["H", 0.5, 0.3333, 0.3414], ["H", 0.6667, 0.6667, 0.3414], ["H", 0.8333, 0.0, 0.3414], ["H", 0.6667, 0.1667, 0.3414], ["H", 0.8333, 0.5, 0.3414], ["H", 0.0, 0.8333, 0.3414], ["H", 0.0, 0.3333, 0.3414], ["Si", 0.997, 0.4994, 0.9981], ["Si", 0.1683, 0.8335, 0.9977], ["Si", 0.9983, 0.0017, 0.002], ["Si", 0.1593, 0.3295, 0.0009], ["Si", 0.3336, 0.6614, 0.9988], ["Si", 0.3287, 0.1698, 0.0003], ["Si", 0.5026, 0.4988, 0.9999], ["Si", 0.6669, 0.8276, 0.0008], ["Si", 0.5014, 0.9928, 0.001], ["Si", 0.6622, 0.3245, 0.0006], ["Si", 0.8374, 0.6717, 0.9998], ["Si", 0.8275, 0.1571, 0.0009], ["C", 0.166, 0.6651, 0.0119], ["C", 0.3339, 0.0006, 0.0119], ["C", 0.1646, 0.1672, 0.0149], ["C", 0.3323, 0.4957, 0.013], ["C", 0.4981, 0.8266, 0.0141], ["C", 0.499, 0.3312, 0.0138], ["C", 0.6678, 0.6633, 0.0142], ["C", 0.8306, 0.9957, 0.0152], ["C", 0.6643, 0.1614, 0.0146], ["C", 0.8308, 0.4984, 0.0122], ["C", 0.004, 0.8351, 0.0135], ["C", 0.9939, 0.3314, 0.0134], ["Si", 0.1664, 0.6665, 0.054], ["Si", 0.3332, 1.0, 0.0543], ["Si", 0.1665, 0.1671, 0.0555], ["Si", 0.3333, 0.4993, 0.0546], ["Si", 0.4994, 0.8317, 0.055], ["Si", 0.4998, 0.3331, 0.055], ["Si", 0.6669, 0.6658, 0.055], ["Si", 0.8326, 0.9992, 0.0556], ["Si", 0.6662, 0.1657, 0.0553], ["Si", 0.833, 0.4998, 0.0543], ["Si", 0.001, 0.8334, 0.0548], ["Si", 0.9986, 0.3332, 0.0548], ["C", 0.1667, 0.5, 0.0686], ["C", 0.3333, 0.8333, 0.0686], ["C", 0.1667, 1.0, 0.0686], ["C", 0.3333, 0.3333, 0.0686], ["C", 0.5, 0.6667, 0.0686], ["C", 0.5, 0.1667, 0.0686], ["C", 0.6667, 0.5, 0.0686], ["C", 0.8333, 0.8333, 0.0686], ["C", 0.6667, 1.0, 0.0686], ["C", 0.8333, 0.3333, 0.0686], ["C", 0.0, 0.6667, 0.0686], ["C", 0.0, 0.1667, 0.0686], ["Si", 0.1667, 0.5, 0.11], ["Si", 0.3333, 0.8333, 0.11], ["Si", 0.1667, 1.0, 0.11], ["Si", 0.3333, 0.3333, 0.11], ["Si", 0.5, 0.6667, 0.11], ["Si", 0.5, 0.1667, 0.11], ["Si", 0.6667, 0.5, 0.11], ["Si", 0.8333, 0.8333, 0.11], ["Si", 0.6667, 1.0, 0.11], ["Si", 0.8333, 0.3333, 0.11], ["Si", 0.0, 0.6667, 0.11], ["Si", 0.0, 0.1667, 0.11], ["C", 0.1667, 0.6667, 0.1237], ["C", 0.3333, 0.0, 0.1237], ["C", 0.1667, 0.1667, 0.1237], ["C", 0.3333, 0.5, 0.1237], ["C", 0.5, 0.8333, 0.1237], ["C", 0.5, 0.3333, 0.1237], ["C", 0.6667, 0.6667, 0.1237], ["C", 0.8333, 0.0, 0.1237], ["C", 0.6667, 0.1667, 0.1237], ["C", 0.8333, 0.5, 0.1237], ["C", 0.0, 0.8333, 0.1237], ["C", 0.0, 0.3333, 0.1237], ["Si", 0.1667, 0.6667, 0.165], ["Si", 0.3333, 0.0, 0.165], ["Si", 0.1667, 0.1667, 0.165], ["Si", 0.3333, 0.5, 0.165], ["Si", 0.5, 0.8333, 0.165], ["Si", 0.5, 0.3333, 0.165], ["Si", 0.6667, 0.6667, 0.165], ["Si", 0.8333, 0.0, 0.165], ["Si", 0.6667, 0.1667, 0.165], ["Si", 0.8333, 0.5, 0.165], ["Si", 0.0, 0.8333, 0.165], ["Si", 0.0, 0.3333, 0.165], ["C", 1.0, 0.5, 0.1786], ["C", 0.1667, 0.8333, 0.1786], ["C", 0.0, 0.0, 0.1786], ["C", 0.1667, 0.3333, 0.1786], ["C", 0.3333, 0.6667, 0.1786], ["C", 0.3333, 0.1667, 0.1786], ["C", 0.5, 0.5, 0.1786], ["C", 0.6667, 0.8333, 0.1786], ["C", 0.5, 1.0, 0.1786], ["C", 0.6667, 0.3333, 0.1786], ["C", 0.8333, 0.6667, 0.1786], ["C", 0.8333, 0.1667, 0.1786], ["Si", 1.0, 0.5, 0.2199], ["Si", 0.1667, 0.8333, 0.2199], ["Si", 0.0, 0.0, 0.2199], ["Si", 0.1667, 0.3333, 0.2199], ["Si", 0.3333, 0.6667, 0.2199], ["Si", 0.3333, 0.1667, 0.2199], ["Si", 0.5, 0.5, 0.2199], ["Si", 0.6667, 0.8333, 0.2199], ["Si", 0.5, 1.0, 0.2199], ["Si", 0.6667, 0.3333, 0.2199], ["Si", 0.8333, 0.6667, 0.2199], ["Si", 0.8333, 0.1667, 0.2199], ["C", 0.1667, 0.6667, 0.2337], ["C", 0.3333, 0.0, 0.2337], ["C", 0.1667, 0.1667, 0.2337], ["C", 0.3333, 0.5, 0.2337], ["C", 0.5, 0.8333, 0.2337], ["C", 0.5, 0.3333, 0.2337], ["C", 0.6667, 0.6667, 0.2337], ["C", 0.8333, 0.0, 0.2337], ["C", 0.6667, 0.1667, 0.2337], ["C", 0.8333, 0.5, 0.2337], ["C", 0.0, 0.8333, 0.2337], ["C", 0.0, 0.3333, 0.2337], ["H", 0.1667, 0.6667, 0.2571], ["H", 0.3333, 0.0, 0.2571], ["H", 0.1667, 0.1667, 0.2571], ["H", 0.3333, 0.5, 0.2571], ["H", 0.5, 0.8333, 0.2571], ["H", 0.5, 0.3333, 0.2571], ["H", 0.6667, 0.6667, 0.2571], ["H", 0.8333, 0.0, 0.2571], ["H", 0.6667, 0.1667, 0.2571], ["H", 0.8333, 0.5, 0.2571], ["H", 0.0, 0.8333, 0.2571], ["H", 0.0, 0.3333, 0.2571], ["La", 0.8043, 0.8422, 0.7374], ["La", 0.9125, 0.2794, 0.6612], ["O", 0.9288, 0.3042, 0.8565], ["O", 0.1377, 0.3059, 0.8202], ["O", 0.685, 0.8508, 0.6321], ["La", 0.9272, 0.3298, 0.8033], ["O", 0.7428, 0.5408, 0.7415], ["O", 0.4662, 0.1347, 0.847], ["O", 0.877, 0.0587, 0.7697], ["La", 0.0103, 0.9084, 0.9307], ["La", 0.2805, 0.1671, 0.8719], ["La", 0.3134, 0.3881, 0.9319], ["O", 0.5123, 0.2924, 0.9049], ["O", 0.7523, 0.7648, 0.6898], ["O", 0.7643, 0.3363, 0.6973], ["La", 0.4536, 0.1451, 0.6682], ["O", 0.6903, 0.1636, 0.7919], ["La", 0.6096, 0.8628, 0.6745], ["O", 0.4475, 0.8224, 0.906], ["O", 0.7352, 0.6832, 0.8388], ["O", 0.8548, 0.6903, 0.9639], ["O", 0.0019, 0.5018, 0.6355], ["O", 0.7795, 0.8659, 0.9035], ["La", 0.0116, 0.8945, 0.6681], ["O", 0.2388, 0.9653, 0.9004], ["La", 0.4253, 0.0923, 0.9364], ["O", 0.9936, 0.4994, 0.9615], ["O", 0.2718, 0.9377, 0.6909], ["O", 0.0528, 0.0066, 0.7197], ["O", 0.2946, 0.4129, 0.754], ["O", 0.5119, 0.4959, 0.9638], ["La", 0.707, 0.2982, 0.8714], ["O", 0.9999, 0.0182, 0.9668], ["La", 0.3676, 0.6632, 0.7405], ["O", 0.2576, 0.0991, 0.7816], ["Dy", 0.4706, 0.1358, 0.7981], ["O", 0.5307, 0.3739, 0.7942], ["O", 0.8314, 0.0967, 0.6981], ["O", 0.1663, 0.6884, 0.7348], ["La", 0.889, 0.0698, 0.8722], ["O", 0.3975, 0.6547, 0.6924], ["La", 0.4924, 0.3663, 0.7396], ["O", 0.3339, 0.6509, 0.9631], ["O", 0.8141, 0.1395, 0.9654], ["La", 0.7007, 0.1436, 0.7366], ["O", 0.1631, 0.6765, 0.8699], ["Dy", 0.229, 0.6973, 0.93], ["O", 0.1383, 0.3245, 0.9652], ["La", 0.3887, 0.8727, 0.858], ["O", 0.1623, 0.8375, 0.6347], ["O", 0.0922, 0.1623, 0.9049], ["O", 0.8897, 0.5162, 0.8221], ["O", 0.5088, 0.9789, 0.9652], ["La", 0.7149, 0.5282, 0.6692], ["Dy", 0.9598, 0.3098, 0.9371], ["La", 0.0658, 0.2373, 0.73], ["O", 0.5682, 0.6697, 0.7772], ["O", 0.6687, 0.3271, 0.6355], ["O", 0.1564, 0.4772, 0.9123], ["O", 0.8451, 0.6861, 0.6337], ["La", 0.6178, 0.8979, 0.7985], ["Dy", 0.9282, 0.5221, 0.7257], ["O", 0.4116, 0.9035, 0.8024], ["O", 0.5876, 0.8856, 0.7356], ["O", 0.3242, 0.1718, 0.6345], ["O", 0.5135, 0.5086, 0.6347], ["La", 0.2107, 0.9309, 0.7402], ["O", 0.9552, 0.8192, 0.7747], ["Dy", 0.3311, 0.4579, 0.6637], ["Dy", 0.6553, 0.9473, 0.9344], ["O", 0.3841, 0.6419, 0.8388], ["La", 0.3741, 0.4614, 0.8051], ["O", 0.1512, 0.3324, 0.6341], ["O", 0.3565, 0.4291, 0.8774], ["O", 0.1769, 0.8395, 0.961], ["O", 0.4469, 0.3634, 0.6902], ["Dy", 0.1743, 0.4727, 0.8648], ["La", 0.5814, 0.688, 0.8716], ["O", 0.1063, 0.4, 0.6914], ["O", 0.319, 0.1836, 0.9642], ["La", 0.7048, 0.4967, 0.9366], ["La", 0.7583, 0.5943, 0.7938], ["O", 0.048, 0.9776, 0.8499], ["O", 0.7604, 0.1649, 0.9061], ["O", 0.4767, 0.1405, 0.7426], ["O", 0.6506, 0.9258, 0.8492], ["O", 0.6505, 0.3045, 0.9646], ["O", 0.965, 0.6603, 0.6882], ["La", 0.0464, 0.0369, 0.8006], ["La", 0.9666, 0.7057, 0.8576], ["O", 0.8228, 0.5358, 0.8908], ["O", 0.9905, 0.0248, 0.6328], ["O", 0.5143, 0.0033, 0.6368], ["O", 0.9394, 0.3501, 0.7517], ["O", 0.6717, 0.819, 0.9659], ["La", 0.19, 0.6936, 0.67], ["O", 0.3384, 0.6563, 0.6354]]}, "definitions": "The barrier for holes is the channel's valence edge less the insulator's, and that for electrons is the insulator's conduction edge less the channel's. By our own rule, the glass's valence edge passes over one filled level for every 20 anions, which in oxides usually puts it 0.2 to 0.7 eV under the highest, and with nitrogen can put it further. Its conduction edge passes over up to as many empty levels that are spread over fewer than ten atoms.", "notes_on_the_results": {"caveats": ["Half or more of this design's stacks partly crystallised, so its mean barriers aren't those of a wholly amorphous insulator."]}, "run_times": ["r²SCAN and HSE06 on the channel's crystal in our DFT code (8 atoms): 8 s on 16 vCPUs (Intel Xeon).", "melt, quench and vibrations of the glass with PET-MAD, 6 runs (90 atoms): 1,246 to 1,771 s each on 4 vCPUs (AMD EPYC).", "r²SCAN relaxation of the glass in our DFT code, 6 runs (90 atoms): 284 to 1,079 s each on 16 vCPUs (Intel Xeon).", "levels of the glass in our DFT code, once with HSE06 and twice with dielectric-dependent PBE0, 6 runs (90 atoms): 351 to 621 s each on 16 vCPUs (Intel Xeon).", "melt and quench of the insulator on the channel with PET-MAD, 10 runs (265 atoms): 593 to 5,757 s each on 16 vCPUs (AMD EPYC, Intel Xeon).", "r²SCAN relaxation of the stack in our DFT code, 10 runs (361 atoms): 213 to 1,081 s each on 16 vCPUs (Intel Xeon)."]}